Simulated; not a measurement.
{"subject": "Diffusion of one Ru adatom on Co(0001) with Ru in a quarter of its top layer", "series": ["Adatoms on Co(0001) with Ru in a quarter of its top layer, in which the adatom changes", "Ru adatoms on Co(0001), with a solute in a quarter of its top layer, in which the solute changes"], "substrate": "The cell has Co₆₀Ru₄ and one adatom, in 10.06 × 10.06 Å at 60°, and is 22.0 Å high. It was cut from the hcp crystal (a = 2.516 Å in RPBE, and r²SCAN+rVV10's c/a of 1.626), with close-packed rows along x, and its lowest 32 atoms are held. The added element's arrangement is a chosen model, p(2×2), and wasn't compared with others, such as mixed, clustered or misfitted ones. In RPBE the slab's moments of over 0.3 μB are all parallel. The clean slab was relaxed in each semilocal method, also from one random shake, which found nothing lower by over 0.02 eV. No other reconstruction was tried, whatever the real face does.", "method": {"RPBE": "Plane-wave PAW in the DFT code, with a cutoff of 420 eV (the middle of a smooth one), 3 × 3 k-points centred on Γ, Gaussian smearing of 0.15 eV extrapolated to zero, and a dipole correction. Spin is collinear, with a free moment. Each site and saddle is converged to 0.03 eV/Å on DFT's own forces, and each saddle's DFT curvature along its path is negative or nearly zero, unless a doubt says otherwise. Forces had an SCF tolerance of 1e-6 eV an atom, which is looser than the default. Each energy had the default, and the program's search for lower electronic states. In a magnetic slab that search keeps the order of the slab's moments.", "r²SCAN+rVV10": "Converged in the same way at its own lattice constant (-2.1%), with a cutoff of 510 eV. Its points began at RPBE's, and it had no search of its own for other sites or paths.", "search": "The learned potential PET-OMat-S v1.0.0, corrected to this case's 13 RPBE points, proposed the structures. From 10 unlike places it found 3 sites and traced 1 path between sites, and 6 exchanges with one surface atom, of which DFT followed the lowest if it came within about 0.6 eV of the hops. Every energy here is DFT's, but which sites a saddle joins, and the stability of each point in other directions, rest on that corrected potential. An exchange that DFT didn't follow can still end far below the adatom's lowest site.", "left_out": "The energies have no zero-point or thermal part, and no spin–orbit coupling. The cell is neutral, and the surface has no defects but those named."}, "known_errors": ["No measurement on a strained, capped, alloyed or partly covered metal was compared. Against 87 measured barriers on flat faces, mostly of metals, r²SCAN+rVV10's median error is 26% (0.08 eV), more often too high than too low, which misses our mark of 20%. Between cases that share an adatom or a substrate and differ by over 0.1 eV, it has the right order in 169 of 186 pairs, with a mean error of 47% of the mean difference. The measurements have errors too, and those of different laboratories sometimes differ severalfold. On the 67 that all three have, the median errors are 25% in r²SCAN+rVV10, 26% in PBEsol and 19% in RPBE.", "Against 26 measured adsorption energies of metal atoms, nearly all on metals, r²SCAN+rVV10's median error is 26% (0.53 eV; always guessing the measured median gives 15%), and it binds too strongly in 21. That misses our mark of 10%.", "A harder search from other starts, begun on another potential, was made for 24 random cases of this sort. It changed none of 31 barriers by over 0.03 eV, and 2 more had a value in only one of the searches. Rearranged structures are only met by chance, and it met one over 0.1 eV below the usual search's lowest in 1 of those cases. In one its lowest site was 1.6 eV (20%) higher.", "In 15 random cases on flat metals, two more layers with a finer k-mesh and more vacuum changed barriers by a mean of 0.01 eV (2% of their mean size) and at most 0.03 eV, and adsorption energies by a mean of 0.04 eV (1% or less of their mean size) and at most 0.14 eV. In 1 case the larger cell gave no barrier. In one more the two cells' lowest sites were unlike structures, 2.8 eV apart.", "In 11 random cases on flat metals, a wider cell changed barriers by a mean of 0.01 eV (3% of their mean size) and at most 0.07 eV, and adsorption energies by a mean of 0.04 eV (1% of their mean size) and at most 0.11 eV. In one more the two cells' lowest sites were unlike structures, 1.1 eV apart."], "meanings": "An adsorption energy is from the clean slab and the free atom, and is negative where the atom binds. A barrier for hopping is the highest saddle on the lowest route that was found from the adatom's lowest site to a copy of it, less that site's energy. A structure counts as rearranged, and not as a site, if an atom of the slab has left its place, or if the adatom lies over 2 Å below where it would touch the slab from above (by covalent radii).", "energies_eV": {"barrier for hopping, in the easiest direction": {"RPBE": 0.374, "r²SCAN+rVV10": 0.538}, "adsorption energy": {"RPBE": -4.284, "r²SCAN+rVV10": -5.075}}, "rates_per_second": {"about": "At 25, 100, 250 and 400 °C, for crossing one copy of that saddle from the site that its barrier counts from, by transition-state theory with no tunnelling or recrossing. Every method takes RPBE's prefactors, which treat the adatom alone, on a held slab, as a quantum harmonic oscillator. The prefactors haven't been checked against measurements, and an error of 0.1 eV in a barrier changes a rate 49-fold at 25 °C and 5.6-fold at 400 °C.", "hopping, in the easiest direction": {"prefactor": "2.0e12, 2.0e12, 2.0e12, 2.0e12 (from vibrations of 2.6, 2.7 and 5.6 THz at the site, and 3.4 and 5.7 THz across the saddle)", "RPBE": "9.5e5, 1.8e7, 5.0e8, 3.2e9", "r²SCAN+rVV10": "1.6e3, 1.1e5, 1.3e7, 1.9e8"}}, "routes_in_RPBE": {"barrier for hopping, in the easiest direction": "Routes of this height span the whole plane. On the corrected potential one of them has 2 moves, of 2.5 and 2.5 Å, and advances by (-2.5, -4.4) Å."}, "sites_and_saddles_in_RPBE": {"lowest site": {"place": "an hcp hollow (above an atom of the second layer)", "nearest_neighbours_A": "1 Co at 2.36, 2 Co at 2.37", "height_over_the_clean_slab's_outermost_atom_A": 1.72, "most_displaced_atom_of_the_slab": "Co, by 0.08 Å", "adatom's_Bader_charge_e": -0.06, "adatom's_Hirshfeld_moment_muB_along_the_top_layer's": 2.1, "change_in_the_work_function_eV": -0.46, "atoms_around_the_adatom_A": "Ru 0.00 0.00 0.00; Co -1.33 -0.77 -1.80; Co 0.00 1.54 -1.80; Co 1.33 -0.77 -1.80; Ru -2.50 1.45 -1.68; Ru 0.00 -2.89 -1.68; Ru 2.51 1.45 -1.68; Co 0.00 0.00 -3.77"}, "saddle of the hop": {"energy_over_the_lowest_site_eV": 0.374, "place": "0.2 Å from a bridge", "nearest_neighbours_A": "1 Co at 2.28, 1 Ru at 2.38", "height_over_the_clean_slab's_outermost_atom_A": 1.8, "most_displaced_atom_of_the_slab": "Co, by 0.14 Å", "adatom's_Bader_charge_e": -0.04, "adatom's_Hirshfeld_moment_muB_along_the_top_layer's": 1.73, "change_in_the_work_function_eV": -0.52, "adatom's_rough_share_of_the_motion_along_the_path": 0.94, "atoms_around_the_adatom_A": "Ru 0.00 0.00 0.00; Co 0.48 -1.03 -1.97; Ru -0.86 1.31 -1.78; Co 1.67 1.21 -1.76; Co -2.05 -0.95 -1.78; Co 2.97 -0.96 -1.88; Co -0.82 -3.14 -1.89; Co 0.45 3.42 -1.90; Co -0.83 -0.22 -3.88; Ru 1.71 -3.15 -1.81; Co -3.34 1.24 -1.90"}, "other site 1": {"energy_over_the_lowest_site_eV": 0.172, "place": "0.2 Å from an hcp hollow (above an atom of the second layer)", "nearest_neighbours_A": "2 Co at 2.34, 1 Ru at 2.43", "height_over_the_clean_slab's_outermost_atom_A": 1.78, "most_displaced_atom_of_the_slab": "Ru, by 0.10 Å", "adatom's_Bader_charge_e": -0.05, "adatom's_Hirshfeld_moment_muB_along_the_top_layer's": 1.63, "change_in_the_work_function_eV": -0.5, "atoms_around_the_adatom_A": "Ru 0.00 0.00 0.00; Co -1.33 -0.50 -1.86; Co 1.33 -0.50 -1.86; Ru 0.00 1.74 -1.69; Co 0.00 -2.64 -1.81; Co -2.51 1.70 -1.86; Co 2.52 1.70 -1.86; Co 0.00 0.25 -3.84; Ru -2.52 -2.67 -1.78; Ru 2.53 -2.67 -1.78"}}, "clean_surface": {"work_function_eV": {"RPBE": 4.86, "r²SCAN+rVV10": 5.18}, "top_layer's_d_band_centre_from_the_Fermi_level_eV": {"RPBE": {"Co": -1.37, "Ru": -1.28}}, "largest_Hirshfeld_moment_of_an_atom_muB": {"RPBE": 1.8, "r²SCAN+rVV10": 1.81}}, "free_atom": {"moment_muB": {"RPBE": 4.0, "r²SCAN+rVV10": 4.0}}, "run_times": ["r²SCAN+rVV10 relaxation of a bulk metal in the DFT code (2 atoms): 14 s on 8 vCPUs (AMD EPYC).", "r²SCAN+rVV10 relaxation of a clean slab (64 atoms): 328 s on 16 vCPUs (AMD EPYC).", "RPBE relaxation of a bulk metal in the DFT code (2 atoms): 13 s on 8 vCPUs (AMD EPYC).", "RPBE relaxation of a clean slab, 2 runs (64 atoms): 83 to 429 s each on 16 vCPUs (AMD EPYC 9755).", "search for sites and paths on the learned potential PET-OMat-S v1.0.0 (65 atoms): 281 s on 8 vCPUs (AMD EPYC).", "RPBE single points that steer the search in the DFT code, 4 runs (65 atoms): 80 to 120 s each on 16 vCPUs (AMD EPYC, Intel Xeon).", "search for sites and paths on the learned potential PET-OMat-S v1.0.0, corrected to the DFT points so far, 3 runs (65 atoms): 72 to 212 s each on 8 vCPUs (AMD EPYC, Intel Xeon).", "RPBE points that settle a minimum, and its search for lower states, in the DFT code, 2 runs (65 atoms): 141 to 170 s each on 16 vCPUs (AMD EPYC).", "RPBE points that settle a saddle, and its search for lower states, in the DFT code (65 atoms): 490 s on 16 vCPUs (Intel Xeon).", "RPBE single point of a clean slab, with the search for lower states, in the DFT code (64 atoms): 499 s on 16 vCPUs (Intel Xeon).", "RPBE states of a free atom in the DFT code (1 atoms): 16 s on 8 vCPUs (AMD EPYC).", "RPBE single points for the adatom's vibrations in the DFT code, 2 runs (65 atoms): 209 to 450 s each on 16 vCPUs (AMD EPYC, AMD EPYC 9755).", "r²SCAN+rVV10 single point of a clean slab, with the search for lower states, in the DFT code (64 atoms): 939 s on 16 vCPUs (AMD EPYC 9755).", "r²SCAN+rVV10 states of a free atom in the DFT code (1 atoms): 43 s on 8 vCPUs (AMD EPYC).", "r²SCAN+rVV10 points that settle a minimum, and its search for lower states, in the DFT code, 2 runs (65 atoms): 1,089 to 1,835 s each on 16 vCPUs (Intel Xeon, Intel Xeon 6975P-C).", "r²SCAN+rVV10 points that settle a saddle, and its search for lower states, in the DFT code (65 atoms): 460 s on 16 vCPUs (AMD EPYC)."]}